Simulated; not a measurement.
{"formula": "Sc2AgZn6", "space_group": "P6/mmm", "property": "Bader charges", "method": {"name": "r²SCAN, with Bader's analysis of the density", "program": "our DFT code", "known_error": "In our tests on over 100 crystals, our DFT code's and VASP's mean charges of an element differed by 0.01 e in the median, and by about 0.3 e at most, in perchlorates, where our DFT code's match a calculation with all the electrons."}, "notes": ["A Bader charge is not an oxidation state: in a salt it's usually smaller, and in an alloy it also counts how the atoms share the space.", "Our own script averages the atoms' charges, and gives any maximum of the density on a bond between two like atoms of a non-metal or metalloid to those atoms.", "Electrons between the atoms, as in an electride, count as an atom's unless the density has a maximum there."], "structure": {"cell": {"a": 7.518, "c": 3.037}, "sites": [["Sc", "2c", "1/3", "2/3", 0], ["Ag", "1a", 0, 0, 0], ["Zn", "6k", 0.33, 0, 0.5]], "relaxed_in": "r²SCAN", "starting_structure": "a calculated one from the Alexandria database"}, "values": {"mean_charges_e": {"Sc": 1.48, "Ag": -0.12, "Zn": -0.47}, "mean_basin_volumes_Å3": {"Sc": 11.7, "Ag": 18.5, "Zn": 17.8}}, "ground_state": {"method": "r²SCAN", "program": "our DFT code", "energy_above_hull_meV_per_atom": 64, "magnetic_order": "none"}, "run_times": {"this_property": ["Our DFT code, r²SCAN single point with Bader charges (9 atoms, 784 k-points): 22 s on 4 vCPUs (AMD EPYC)."]}}